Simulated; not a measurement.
{"formula": "CsLiCl2", "space_group": "P4/nmm", "property": "band gap", "method": {"name": "HSE06, without phonons or spin–orbit coupling, but for the values that name the coupling", "program": "dft"}, "values": {"band_gap_eV": 6.64, "gap_type": "indirect", "valence_top_at": "A", "conduction_bottom_at": "Γ", "least_direct_gap_eV": 6.86, "least_direct_gap_at": "Γ", "band_gap_with_spin_orbit_eV": 6.64}, "structure": {"origin_choice": 2, "cell": {"a": 4.866, "c": 9.348}, "sites": [["Cs", "2c", 0.25, 0.25, 0.3018], ["Li", "2c", 0.25, 0.25, 0.919], ["Cl", "2a", 0.75, 0.25, 0], ["Cl", "2c", 0.25, 0.25, 0.6695]], "relaxed_in": "r²SCAN+rVV10", "starting_structure": "a calculated one from the Materials Project"}, "ground_state": {"method": "r²SCAN+rVV10", "program": "dft", "energy_above_hull_meV_per_atom": 3, "band_gap_eV": 5.92, "magnetic_order": "none"}, "notes_on_the_results": {"notes": ["Spin–orbit coupling doesn't change the gap in r²SCAN on this structure, and so is taken not to change HSE06's."], "on_the_method": {"known_error": "In our tests on 19 halides to which it gave over 6 eV, HSE06 was 2 eV narrower than the measured gap on average."}}, "run_times": {"this_property": ["HSE06 single point (8 atoms, 32 k-points): 6 s on 16 vCPUs (AMD EPYC).", "r²SCAN single point, 2 runs (8 atoms): 7 s (75 k-points) and 9 s (192 k-points) on 4 vCPUs (AMD EPYC).", "r²SCAN single point with band energies, 6 runs (8 atoms, 75 k-points): from 6 s (bands at 11 k-points) to 10 s (bands at 45 k-points) on 4 vCPUs (AMD EPYC), summing to 44 s.", "r²SCAN+SOC single point with band energies (8 atoms, 75 k-points, with a search for the band edges over many further k-points): 8 s on 16 vCPUs (AMD EPYC).", "Together these used 7.7 vCPU-minutes.", "Of these, the runs added for a study of the band edges with spin–orbit coupling (methods run: r²SCAN, r²SCAN+SOC) used 6.1 vCPU-minutes.", "A calculation may also rest on runs that weren't added for it."]}}